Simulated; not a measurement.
{"formula": "Ca3Au2Sb", "space_group": "P-3m1", "property": "Bader charges", "method": {"name": "r²SCAN, with Bader's analysis of the density", "program": "our DFT code", "known_error": "In our tests on over 100 crystals, our DFT code's and VASP's mean charges of an element differed by 0.01 e in the median, and by about 0.3 e at most, in perchlorates, where our DFT code's match a calculation with all the electrons."}, "notes": ["Sites are numbered by element in the order of the structure's list, and are given only where an element's atoms differ by 0.05 e or more.", "A Bader charge is not an oxidation state: in a salt it's usually smaller, and in an alloy it also counts how the atoms share the space.", "Our own script averages the atoms' charges, and gives any maximum of the density on a bond between two like atoms of a non-metal or metalloid to those atoms.", "Electrons between the atoms, as in an electride, count as an atom's unless the density has a maximum there.", "The values leave out spin–orbit coupling."], "structure": {"cell": {"a": 5.145, "c": 13.41}, "sites": [["Ca", "2c", 0, 0, 0.2432], ["Ca", "2d", "1/3", "2/3", 0.082], ["Ca", "2d", "1/3", "2/3", 0.5798], ["Au", "1a", 0, 0, 0], ["Au", "1b", 0, 0, 0.5], ["Au", "2d", "1/3", "2/3", 0.8612], ["Sb", "2d", "1/3", "2/3", 0.3321]], "relaxed_in": "r²SCAN", "starting_structure": "a calculated one from the Alexandria database"}, "values": {"mean_charges_e": {"Ca": 1.4, "Au": -1.26, "Sb": -1.69}, "charges_of_unlike_sites_e": {"Au1": -1.28, "Au2": -1.21, "Au3": -1.27}, "mean_basin_volumes_Å3": {"Ca": 14.3, "Au": 33.8, "Sb": 43.1}}, "ground_state": {"method": "r²SCAN", "program": "our DFT code", "energy_above_hull_meV_per_atom": 57, "magnetic_order": "none"}, "run_times": {"this_property": ["Our DFT code, r²SCAN single point with Bader charges (12 atoms, 400 k-points): 14 s on 16 vCPUs (AMD EPYC)."]}}